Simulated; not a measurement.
{"formula": "Ti2Mn2Rh2GeSi", "space_group": "P-4m2", "property": "magnetic ground state among collinear orders", "method": {"name": "r²SCAN", "program": "dft", "known_error": "On insulators without a U in our tests, it told rightly whether a magnet has a net moment or is an antiferromagnet in 124 of 135, missed measured ordered moments by 0.4 μB on average, and gave an order to 9 of 22 that really have none. Its competing phases and elements may have used any of our builds. Put on one zero, their energies agreed within 0.13 meV per atom in nine of ten, but about one magnetic run in fifty ended in another state."}, "notes": ["In an intermetallic compound, boride, carbide or silicide of a transition metal, the gap in r²SCAN can be too wide as well as too narrow."], "values": {"magnetic_order": "none", "kind_of_order_is_decided_in_this_method": true, "net_moment_μB_per_formula_unit": 0.0}, "structure": {"cell": {"a": 4.169, "c": 5.904}, "sites": [["Ti", "1a", 0, 0, 0], ["Ti", "1c", 0.5, 0.5, 0.5], ["Mn", "2g", 0, 0.5, 0.2532], ["Rh", "2g", 0, 0.5, 0.7449], ["Ge", "1b", 0.5, 0.5, 0], ["Si", "1d", 0, 0, 0.5]], "relaxed_in": "r²SCAN", "starting_structure": "a calculated one from the Open Quantum Materials Database"}, "ground_state": {"method": "r²SCAN", "program": "dft", "energy_above_hull_meV_per_atom": 115}, "notes_on_the_results": {"notes": ["No moments survive from a start with parallel spins."]}}